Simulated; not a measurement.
{"formula": "LuGe2", "space_group": "Cmcm", "property": "orbital make-up of the electronic states", "method": {"name": "r²SCAN, with Löwdin's projections of the states", "program": "our DFT code", "known_error": "In our tests on 61 crystals, our DFT code and VASP agreed within 0.05 eV on a centre and 1 point on a share nine times in ten, but another choice of orbitals often changes a share by 10 to 60% of itself, and typically moves a centre by 0.1 eV, or by 0.3 for an early metal's d and 0.7 for a metal's p."}, "notes": ["Our DFT code projects the states on free atoms' orbitals, made orthogonal by Löwdin's method, and our own script averages over energy, so counts and shares are approximate.", "A shell's centre is the mean energy of the middle 80% of its filled states, over all its element's atoms, and its marks are the means around their 10% and 90% points. Its count includes its share of the bonds, so a formally empty shell has one too.", "Energies are from the Fermi level, and states are counted down to −12 eV, or −17 for Lu 5d, Ge 4s and Ge 4p. A shell may have gaps between its marks, so its centre is a mean and needn't be a level. Weight in a distant band can pull a mark far out, and the centre too.", "Densities of states are of both spins, and are converged to about 5%, except beside narrow peaks and in dips. Those at the Fermi level are averaged over about 0.1 eV, so beside a steep edge they take in its tail.", "The rest of the states lies in shells that aren't named, such as most elements' outer s, or in no orbital, as between the atoms. Most metals' empty p shells aren't projected on, so their neighbours' counts and shares take in part of that weight.", "The d shell of Lu is wide enough to take in part of the neighbours' states, so its weight in the filled states and at the Fermi level can be too high.", "r²SCAN puts Lu's filled 4f levels too high, so their centre is too shallow.", "These states are calculated without spin–orbit coupling, which would split Lu 4f."], "values": {"filled_shells": {"Lu 5d": {"electrons_per_atom": 2.3, "centre_eV": -2.79, "lower_mark_eV": -8.8, "upper_mark_eV": -0.4}, "Lu 4f": {"electrons_per_atom": 14.0, "centre_eV": -4.63, "lower_mark_eV": -4.7, "upper_mark_eV": -4.6}, "Ge 4s": {"electrons_per_atom": 1.4, "centre_eV": -8.26, "lower_mark_eV": -11.1, "upper_mark_eV": -3.6}, "Ge 4p": {"electrons_per_atom": 2.7, "centre_eV": -2.81, "lower_mark_eV": -7.6, "upper_mark_eV": -0.7}}, "states_at_the_fermi_level_per_eV_per_atom": 0.37, "mean_states_per_eV_per_atom_in_ranges_from_the_fermi_level": {"−1.5 to 0 eV": 0.57, "−0.3 to 0 eV": 0.44, "0 to 0.3 eV": 0.33, "0 to 1.5 eV": 0.26}, "shares_at_the_fermi_level_percent": {"Ge 4p": 52, "Lu 5d": 41, "Ge 4s": 5, "the rest": 2}, "states_at_the_fermi_level_per_eV_per_atom_of_its_element": {"Lu 5d": 0.46, "Lu 4f": 0.004, "Ge 4s": 0.027, "Ge 4p": 0.29}}, "structure": {"cell": {"a": 3.946, "b": 15.798, "c": 3.842}, "sites": [["Lu", "4c", 0, 0.1048, 0.25], ["Ge", "4c", 0, 0.4479, 0.25], ["Ge", "4c", 0, 0.7468, 0.25]], "relaxed_in": "r²SCAN", "starting_structure": "a calculated one from the Materials Project"}, "ground_state": {"method": "r²SCAN", "program": "our DFT code", "energy_above_hull_meV_per_atom": 8, "magnetic_order": "none"}, "notes_on_the_results": {"notes": ["Within 1.5 eV of the Fermi level the density of states, per eV and atom and averaged over about 0.1 eV, is highest (0.71) at −1.10 eV. Within 1.5 eV of the Fermi level it is lowest (0.20) at +0.90 eV."]}, "run_times": {"this_property": ["Our DFT code, r²SCAN single point with density of states (6 atoms, 9×9×9 k-mesh, 17×17×17 k-mesh for the density of states): 26 s on 16 vCPUs (AMD EPYC)."]}}